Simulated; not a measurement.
{"formula": "BaPt2", "space_group": "Fd-3m", "property": "electric field gradients and quadrupole couplings", "method": {"name": "r²SCAN", "program": "dft", "known_error": "In our tests on 74 crystals, 83 quadrupole couplings of various elements lay typically 10% from the measured ones, and within 25% four times in five, though small ones can be far off."}, "notes": ["The gradients are for atoms at rest. Vzz is the tensor's principal value of largest size.", "Spin–orbit coupling is left out, which can move the gradients at and beside Pt. In our tests it moved some heavy elements' by next to nothing, and Bi's in Bi₂Se₃ by over half."], "values": {"sites": {"Ba": {"Vzz_1e21_V_per_m2": 0.0}, "Pt": {"Vzz_1e21_V_per_m2": null}}}, "structure": {"origin_choice": 2, "cell": {"a": 7.99}, "sites": [["Ba", "8a", 0.125, 0.125, 0.125], ["Pt", "16d", 0.5, 0.5, 0.5]], "relaxed_in": "r²SCAN", "starting_structure": "a calculated one from the Materials Project"}, "ground_state": {"method": "r²SCAN", "program": "dft", "energy_above_hull_meV_per_atom": 0, "magnetic_order": "none"}, "notes_on_the_results": {"notes": ["In 10²¹ V/m², Vzz comes out as −26.4 (asymmetry 0.00) at Pt. That isn't given as a value, since it's what is left of large parts that cancel, on which our codes have disagreed."]}, "run_times": {"this_property": ["r²SCAN single point with electric field gradients, 2 runs (6 atoms): 6 s (11×11×11 k-mesh) and 9 s (15×15×15 k-mesh) on 4 vCPUs (AMD EPYC)."]}}